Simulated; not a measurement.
{"formula": "KSc2F7", "space_group": "Cmmm", "property": "relaxed structure and formation energy", "method": {"name": "r²SCAN", "program": "dft", "known_error": "On oxides and halides in our tests, it missed measured formation enthalpies by 0.07 eV per atom and volumes by 1% on average. Its competing phases and elements may have used any of our builds. Put on one zero, their energies agreed within 0.13 meV per atom in nine of ten, but about one magnetic run in fifty ended in another state."}, "notes": ["A learned potential took the relaxation's first steps, and DFT finished it. No distortion of lower symmetry was looked for, except any that an order of spins or orbitals brings, so the crystal may be unstable against one.", "The hull is built from a list of measured and predicted phases of these elements, in the same method. Most of those were relaxed by a learned potential and then loosely by DFT, which in a few left the potential's cell as it was.", "In our tests the cohesive energies of 22 transition metals missed by 0.4 eV per atom on average, and a compound carries its elements' errors in proportion.", "A label such as F1 counts that element's sites, in the structure's order.", "The formation energy is relative to bcc K, hcp Sc (ferromagnetic in r²SCAN, unlike the real metal; the moments lower that metal by about 40 meV per Sc atom) and F₂ molecules.", "Our list of phases has no other structure of this formula, so none was compared.", "The gap of a halide in r²SCAN is typically 25 to 35% too narrow, by our tests."], "values": {"formation_energy_eV_per_atom": -4.063, "energy_above_hull_meV_per_atom": 0, "cohesive_energy_eV_per_atom": 5.57, "band_gap_eV": 6.55, "gap_is_direct": false, "least_direct_gap_eV": 6.59, "density_g_per_cm3": 3.11, "volume_Å3_per_atom": 13.97, "magnetic_order": "none", "dimensions_of_bonding": 3, "is_polar": false, "nearest_neighbours_Å": {"Sc–F": 2.02, "K–F": 2.82}, "neighbours": {"K": "10 F (8 at 2.82 and 2 at 3.14 Å)", "Sc": "7 F at 2.02 to 2.12 Å [ScF₇ pentagonal bipyramid]", "F1": "2 Sc at 2.05 Å (180° apart)", "F2": "2 Sc at 2.02 Å (174° apart) and 1 K at 3.14 Å", "F3": "2 Sc at 2.09 and 2.12 Å (111° apart) and 2 K at 2.82 Å"}, "shortest_distances_of_other_pairs_Å": {"Sc–Sc": 3.48, "K–Sc": 3.83}, "lowest_mixture_of_other_formulas": [{"formula": "KSc3F10", "space_group": "Fm-3m", "share_of_atoms": 0.7, "formation_energy_eV_per_atom": -4.101, "structure_is_by_analogy": true}, {"formula": "KScF4", "space_group": "Cmcm", "share_of_atoms": 0.3, "formation_energy_eV_per_atom": -3.895, "structure_is_by_analogy": true}], "energy_above_that_mixture_meV_per_atom": -23}, "structure": {"cell": {"a": 6.525, "b": 10.59, "c": 4.043}, "sites": [["K", "2a", 0, 0, 0], ["Sc", "4j", 0, 0.3068, 0.5], ["F", "2c", 0.5, 0, 0.5], ["F", "4i", 0, 0.2968, 0], ["F", "8q", 0.1893, 0.1444, 0.5]], "relaxed_in": "r²SCAN", "before_relaxation": {"source": "a calculated one from the Materials Project", "space_group": "Cmmm", "cell": {"a": 6.544, "b": 10.59, "c": 4.048}, "sites": [["K", "2a", 0, 0, 0], ["Sc", "4j", 0, 0.3066, 0.5], ["F", "2c", 0.5, 0, 0.5], ["F", "4i", 0, 0.2968, 0], ["F", "8q", 0.1893, 0.144, 0.5]]}}, "notes_on_the_results": {"notes": ["Through its 7 F, Sc shares edges with 2 Sc, and corners with 3 Sc. That count leaves out K.", "The KScF₄ in the mixture lies 4 meV per atom below a measured form, which is in space group C2/m (COD 4032447).", "The relaxed crystal is itself among the listed phases, one from the Materials Project, and the Materials Project or the COD lists a sample in its space group.", "No moments survive from a start with parallel spins.", "The band gap is indirect, from Γ to the zone-boundary point k = (0, 1, 0). The least direct gap lies at the zone-boundary point k = (0, 1, 0). Here k is in the reciprocal axes of the conventional cell."]}, "run_times": {"relaxation_and_ground_state": ["r²SCAN single point, 2 runs (10 atoms): 9 s (72 k-points, spin-polarised) and 10 s (288 k-points) on 4 vCPUs (AMD EPYC).", "r²SCAN relaxation (10 atoms, 72 k-points, 5 steps): 9 s on 4 vCPUs (AMD EPYC).", "r²SCAN single point with band energies, 2 runs (10 atoms, 72 k-points): 5 s (bands at 8 k-points) and 10 s (bands at 86 k-points) on 4 vCPUs (AMD EPYC).", "Together these used 2.9 vCPU-minutes."]}}